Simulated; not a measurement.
{"formula": "PbTiO3", "space_group": "P4mm", "property": "the gap and the moments in a hybrid functional", "method": {"name": "a hybrid functional, starting from the crystal as relaxed in r²SCAN", "program": "dft", "settings": {"hybrid": "B3LYP"}, "run_in": "B3LYP", "as_run": ["The DFT code calculated the crystal as relaxed in r²SCAN, with no atom moved, in B3LYP, which has 20% exact exchange at every range, with parameters fitted to molecules."], "in_general": "Bands and any moments are made self-consistent in the hybrid from the ground state's magnetic order, with atoms held and without spin–orbit coupling. The less a crystal screens, the more exact exchange it needs. In our tests against 125 nonmagnetic solids' measured gaps, HSE06 was mostly nearer where PBE0 gave under 5 eV, which averaged 0.5 too wide. PBE0 was nearer above. Beyond 6.5 eV both fell short. The DFT code gives the levels and the moments, and our own scripts find the band edges among them.", "caveats": ["Spin–orbit coupling, which is left out, may narrow this gap. In our tests on 186 insulators with lead, pooled over methods from PBE and r²SCAN to hybrids and G₀W₀, it took 0.3 eV off the gap in the median, and up to 1.4."]}, "notes": ["The DFT code calculated the crystal as relaxed in r²SCAN, with no atom moved, in B3LYP, which has 20% exact exchange at every range, with parameters fitted to molecules."], "values": {"band_gap_by_B3LYP_in_eV": 3.44}, "structure": {"cell": {"a": 3.842, "c": 4.486}, "sites": [["Pb", "1a", 0, 0, 0], ["Ti", "1b", 0.5, 0.5, 0.4515], ["O", "1b", 0.5, 0.5, 0.8397], ["O", "2c", 0.5, 0, 0.3486]], "relaxed_in": "r²SCAN", "starting_structure": "a measured one from the Crystallography Open Database"}, "notes_on_the_results": {"notes": ["Band gap (B3LYP): 3.44 eV, indirect, from X to Z. The least direct gap is 4.52 eV, at X. Spin–orbit coupling, which is left out, may narrow this gap. In our tests on 186 insulators with lead, pooled over methods from PBE and r²SCAN to hybrids and G₀W₀, it took 0.3 eV off the gap in the median, and up to 1.4. r²SCAN's own gap is 2.15 eV, and its least direct gap is 3.15 eV."]}, "run_times": {"this_calculation": ["B3LYP single point with band energies (5 atoms, 180 k-points, bands at 2 k-points): 9 s on 16 vCPUs (AMD EPYC)."]}}